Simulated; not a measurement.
{"formula": "V2O5", "space_group": "C2/m", "property": "vacancy", "of": {"defect": "V vacancy", "charge": 0}, "method": {"name": "r²SCAN+rVV10 supercell, relaxed in a fixed cell", "program": "dft", "known_error": "In 25 pure metals the vacancy's energy was 0.3 eV from the measured one on average and up to 1.1 eV off, and five vacancies other than O's in compounds with a gap were 0.2 to 1.1 eV too low; no alloy or metallic compound was checked, and of magnetic compounds only two oxides, whose O vacancies were 0.3 and 0.9 eV too high."}, "notes": ["It is in a supercell of 84 atoms that repeats every 10.6 Å.", "In the compound the chemical potential of V is at most its element's, and wherever it is lower, the vacancy costs less by as much.", "Only the neutral defect was calculated, though in a crystal with a gap a charged one may cost less.", "The remaining notes are on the crystal's structure and ground state.", "The gap in r²SCAN+rVV10 is typically 20 to 30% too narrow, by our tests."], "caution": "The crystal's structure or ground state is in some doubt; see the notes after the results.", "structure": {"cell": {"a": 11.509, "b": 3.539, "c": 4.241, "beta": 90.38}, "sites": [["V", "4i", 0.1483, 0, 0.1091], ["O", "2a", 0, 0, 0], ["O", "4i", 0.1467, 0, 0.4811], ["O", "4i", 0.3186, 0, 0.9988]], "relaxed_in": "r²SCAN+rVV10", "starting_structure": "a calculated one from the Materials Project"}, "values": {"formation_energy_with_its_atom_put_in_its_element_eV": 11.66, "the_same_with_no_atom_moved_eV": 16.41, "element_as": "bcc V (space group Im-3m)", "change_of_net_moment_muB": 1.0}, "ground_state": {"method": "r²SCAN+rVV10", "program": "dft", "energy_above_hull_meV_per_atom": 15, "magnetic_order": "none"}, "notes_on_the_results": {"notes": ["Relaxing moves the nearest atoms: 4 O by between 0.60 Å inwards and 0.07 Å outwards. That counts only the distance from the site, and the whole move is up to 1.85 Å. The distances that shorten by 0.4 Å or more, to under 3.6 Å, are 1 O–V from 2.66 to 1.88 Å, 1 O–O from 2.64 to 1.19 Å, 1 V–V from 4.24 to 3.52 Å, 1 O–V from 3.95 to 2.93 Å, 1 O–O from 2.74 to 1.79 Å, 1 O–V from 4.44 to 3.36 Å and 10 more, which may include new bonds. Further out, 1 V and 1 O move by 0.7 to 1.7 Å.", "Some of its spins oppose each other, with up to 0.4 μB on one atom. The crystal's gap in r²SCAN+rVV10 is 1.91 eV, and the vacancy leaves no level deep in it, and no free electrons or holes. Its empty levels lie down to about 0.2 eV under the conduction band.", "A learned potential (PET-OMat) gave DFT its first guess. It also pushed the atoms around this vacancy to look for other minima, and the lowest that it reached in that way led DFT to the form that counts. Such a search can miss a still lower one. Six further starting structures for DFT had a new bond or two between the vacancy's anions. Those gave no clearly lower form. Also relaxed: the same site from a starting structure with bonded anions, 0.03 eV higher (its largest move is O's 2.00 Å and its shortest new contact is O–O at 1.32 Å); the same site from its first guess, 0.28 eV higher (its largest move is O's 1.31 Å and its shortest new contact is O–O at 1.20 Å); the same site from a starting structure with bonded anions, 0.38 eV higher (its largest move is O's 1.49 Å and its shortest new contact is O–O at 1.18 Å); the same site from a starting structure with bonded anions, 0.93 eV higher; the same site from a starting structure with bonded anions, 2.08 eV higher.", "The remaining notes are on the crystal's structure and ground state.", "The crystal's relaxation began in space group P-1 with 14 atoms in the primitive cell, and ended within 0.03 Å of the higher symmetry of space group C2/m.", "The crystal lies 15 meV per atom above another structure of this formula, one from our own calculations in space group P4/n."]}, "run_times": {"this_property": ["The learned potential PET-OMat, relaxations of a supercell with a vacancy (83 atoms, 1 defect position): 4.7 min on 16 vCPUs (AMD EPYC).", "r²SCAN+rVV10 relaxation in a fixed cell, 19 runs (6 k-points): from 74 s (83 atoms, 13 steps) to 3.3 min (83 atoms, spin-polarised, 16 steps) on 16 vCPUs (AMD EPYC), summing to 38 min.", "r²SCAN+rVV10 single point, 21 runs (83 atoms, spin-polarised): from 37 s (6 k-points) to 2.0 min (16 k-points) on 16 vCPUs, summing to 20 min.", "r²SCAN+rVV10 single point, 2 runs (7 atoms): 6 s (72 k-points) and 6 s (192 k-points) on 4 vCPUs (AMD EPYC).", "Together these used 17 vCPU-hours.", "Its runs, timed or not, include those on the perfect crystal, but not any shared ones behind its element's energy."]}}